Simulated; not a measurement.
{"material": "amorphous Al₀.₉Er₀.₁O₁.₅ on InAlAs₂", "family": "amorphous insulators on silicon, germanium and other cubic channels", "design": {"channel": "InAlAs2", "host": "Al", "guest": "Er", "share": 0.1, "nitrogen": 0}, "what": "one periodic stack of amorphous Al₀.₉Er₀.₁O₁.₅ and InAlAs₂(001), with two interfaces", "formula": "Al83Er7In24As40O111", "method": "A stack is periodic, with two abrupt interfaces on InAlAs₂(001), and has no native oxide, interlayer, hydrogen or fixed charge. Both of the channel's faces end in Al and In. The insulator has just enough extra anions to take the electrons of the faces' cut bonds. The channel is an unstrained, ordered cell of eight atoms, and not a random alloy. The insulator was melted and quenched between the faces by the learned potential PET-MAD, with every mass set to 25 u, under restraints that keep the channel whole, its back bonds free of anions, the anions apart and the film unpolarised. Then r²SCAN relaxed it for up to about eight steps at one k-point, with the channel's inner planes held, and lined up the two sides by the potentials at their atoms. The insulator's edges are medians over 6 cells of the glass alone, which PET-MAD quenched and r²SCAN relaxed. They are from PBE0 with 1/ε∞ of exact exchange, in one snapshot of PET-MAD's zero-point and 300 K vibrations. The channel's edges are HSE06's at r²SCAN's lattice, with the valence edge raised as spin–orbit coupling raises r²SCAN's. The code is our DFT code, but for the channel's lattice and spin–orbit shift and the glass's ε∞, which are VASP's.", "check_against_measurements": {"summary": "This method failed its check, against internal photoemission from one group on 12 channels and photoemission from seven groups on silicon. Between channels, a change in the insulator's conduction edge over the channel's valence edge was 0.68 eV off (root mean square), where 0.5 was allowed and predicting no change gives 0.70. A change of insulator was 0.69 eV off for electrons, against 0.64, and 0.87 for holes, against 0.92. Without silica, both were about twice as far off as predicting no change. Against internal photoemission, the conduction edges of insulators other than silica lay 0.5 eV too low on silicon, on average, and 0.5 eV too high on germanium. Barriers for holes were 0.7 eV too high on average, and Al₂O₃'s and HfO₂'s on silicon 0.9 to 2.3 eV too high. Nine of the alloy channels weren't compared, SiGe among them. The channel's gap, which the barrier for electrons subtracts, is unchecked, as are the density, the permittivity and the bonds.", "properties": {}}, "known_limit": "Where our DFT code holds a lanthanide's 4f shell in the core, it uses pslibrary's PAW files with an added f projector. That projector was set by agreement with VASP, so a repeat in VASP isn't wholly independent.", "caveats": ["The potential feels no long-range field, and it sets where the ions near the interface end up, and so the interface's dipole. Melting eight pairs again in r²SCAN moved their mean barriers by up to 0.7 eV, and the standard errors leave that out.", "A stack has a gap if r²SCAN gives it over 0.3 eV at its one k-point. The others are averaged in, and the mean is unsound if they are the majority.", "The learned potential treated Er as Y. DFT has Er with its 4f shell in the core, so the edges leave out any 4f levels.", "By our own rule, a cell is partly crystallised if its cations' strongest Bragg peak is over half a perfect crystal's. Glassy ones have 0.15 to 0.4 of it, and some lie between.", "The hybrid's gaps of these glasses can miss those of real films by about 2 eV either way. Silica's is 9.9 eV against a measured 8.9 (Afanas'ev and Stesmans, 2000)."], "against_photoemission": "This very pair wasn't compared. In the check's Al₂O₃ on InAlAs₂, the insulator's conduction edge over the channel's valence edge is 0.50 eV below one group's measured value, and the barrier for holes is 1.56 eV above what follows from that group's gap of the insulator. This design may miss by another amount.", "this_stack": {"electron_barrier_ev": 1.738, "hole_barrier_ev": 4.05, "r2scan_gap_at_one_k_point_ev": 1.632}, "mean_of_all_stacks": {"electron_barrier_ev": 2.057, "hole_barrier_ev": 3.732, "percent_with_a_gap": 100.0}, "partly_crystallised": false, "strongest_bragg_peak_of_the_cations": 0.175, "mean_atom_of_the_channel_faces": {"bonds_to_insulator_anions": 2.188, "bonds_to_insulator_cations": 0.375, "bonds_along_the_face": 0.0, "share_with_under_four_bonds": 0.0}, "largest_force_left_ev_angstrom": 0.082, "quench_ps": 14.1, "structure_from_learned_potential": {"lattice_angstrom": [[11.771, 0.0, 0.0], [0.0, 11.771, 0.0], [0.0, 0.0, 32.013]], "sites_fractional": [["Al", 0.9883, 0.0267, 0.4623], ["In", 0.2595, 0.2458, 0.4645], ["Al", 0.0148, 0.4397, 0.475], ["In", 0.2708, 0.7899, 0.4553], ["Al", 0.5171, 0.9826, 0.4506], ["In", 0.7511, 0.2808, 0.4506], ["Al", 0.4438, 0.4809, 0.4697], ["In", 0.8045, 0.7926, 0.4677], ["As", 0.1168, 0.3606, 0.4125], ["As", 0.401, 0.1303, 0.4129], ["As", 0.1073, 0.8938, 0.4152], ["As", 0.3754, 0.6243, 0.4152], ["As", 0.6008, 0.4045, 0.4148], ["As", 0.8726, 0.1301, 0.4114], ["As", 0.6313, 0.8481, 0.4127], ["As", 0.9123, 0.6285, 0.4236], ["Al", 0.9983, 0.247, 0.3664], ["In", 0.2559, 0.0092, 0.3687], ["Al", 0.0031, 0.7528, 0.3703], ["In", 0.2434, 0.4969, 0.3678], ["Al", 0.5058, 0.2604, 0.3681], ["In", 0.7442, 0.9943, 0.3671], ["Al", 0.4995, 0.7405, 0.3677], ["In", 0.7606, 0.5186, 0.3723], ["As", 0.1142, 0.125, 0.3217], ["As", 0.3858, 0.375, 0.3217], ["As", 0.1142, 0.625, 0.3217], ["As", 0.3858, 0.875, 0.3217], ["As", 0.6142, 0.125, 0.3217], ["As", 0.8858, 0.375, 0.3217], ["As", 0.6142, 0.625, 0.3217], ["As", 0.8858, 0.875, 0.3217], ["Al", 0.0, 0.0, 0.2758], ["In", 0.25, 0.25, 0.2758], ["Al", 0.0, 0.5, 0.2758], ["In", 0.25, 0.75, 0.2758], ["Al", 0.5, 0.0, 0.2758], ["In", 0.75, 0.25, 0.2758], ["Al", 0.5, 0.5, 0.2758], ["In", 0.75, 0.75, 0.2758], ["As", 0.1142, 0.375, 0.2298], ["As", 0.3858, 0.125, 0.2298], ["As", 0.1142, 0.875, 0.2298], ["As", 0.3858, 0.625, 0.2298], ["As", 0.6142, 0.375, 0.2298], ["As", 0.8858, 0.125, 0.2298], ["As", 0.6142, 0.875, 0.2298], ["As", 0.8858, 0.625, 0.2298], ["Al", 0.0, 0.25, 0.1838], ["In", 0.25, 0.0, 0.1838], ["Al", 0.0, 0.75, 0.1838], ["In", 0.25, 0.5, 0.1838], ["Al", 0.5, 0.25, 0.1838], ["In", 0.75, 0.0, 0.1838], ["Al", 0.5, 0.75, 0.1838], ["In", 0.75, 0.5, 0.1838], ["As", 0.1142, 0.125, 0.1379], ["As", 0.3858, 0.375, 0.1379], ["As", 0.1142, 0.625, 0.1379], ["As", 0.3858, 0.875, 0.1379], ["As", 0.6142, 0.125, 0.1379], ["As", 0.8858, 0.375, 0.1379], ["As", 0.6142, 0.625, 0.1379], ["As", 0.8858, 0.875, 0.1379], ["Al", 0.0041, 0.9957, 0.0959], ["In", 0.2569, 0.2473, 0.0918], ["Al", 0.0018, 0.4938, 0.0934], ["In", 0.259, 0.7424, 0.0934], ["Al", 0.5031, 0.0005, 0.0903], ["In", 0.7531, 0.2475, 0.0924], ["Al", 0.5061, 0.497, 0.0898], ["In", 0.7452, 0.75, 0.0895], ["As", 0.1105, 0.3641, 0.0463], ["As", 0.4035, 0.1369, 0.0443], ["As", 0.1194, 0.8729, 0.0533], ["As", 0.3962, 0.636, 0.0414], ["As", 0.6096, 0.3564, 0.0468], ["As", 0.9001, 0.1196, 0.0507], ["As", 0.6133, 0.8786, 0.0393], ["As", 0.8856, 0.6136, 0.0489], ["Al", 0.0295, 0.2102, 0.9999], ["In", 0.2484, 0.0104, 0.0137], ["Al", 0.0088, 0.742, 0.0095], ["In", 0.2347, 0.5129, 0.0106], ["Al", 0.5376, 0.2201, 0.9843], ["In", 0.7648, 0.0128, 0.0022], ["Al", 0.459, 0.8038, 0.9906], ["In", 0.7534, 0.479, 0.0072], ["O", 0.1404, 0.1258, 0.9786], ["O", 0.1915, 0.8289, 0.6099], ["Al", 0.1534, 0.6344, 0.9389], ["Al", 0.9202, 0.3457, 0.6273], ["O", 0.0329, 0.0721, 0.7563], ["Al", 0.4615, 0.27, 0.9056], ["Al", 0.6821, 0.6737, 0.556], ["O", 0.6254, 0.0312, 0.4809], ["Al", 0.7595, 0.092, 0.7227], ["Al", 0.8374, 0.4504, 0.5304], ["O", 0.232, 0.8519, 0.5194], ["Al", 0.1685, 0.5717, 0.8064], ["O", 0.4687, 0.1222, 0.7738], ["O", 0.9734, 0.2816, 0.8076], ["Er", 0.3378, 0.7301, 0.6494], ["O", 0.4645, 0.7248, 0.8606], ["O", 0.0971, 0.0581, 0.6554], ["O", 0.3961, 0.5386, 0.886], ["O", 0.8949, 0.9527, 0.6064], ["O", 0.6398, 0.553, 0.8914], ["O", 0.3808, 0.7062, 0.5835], ["O", 0.0686, 0.2707, 0.7187], ["O", 0.5216, 0.1502, 0.548], ["Al", 0.9882, 0.973, 0.793], ["Al", 0.3395, 0.9775, 0.7163], ["O", 0.0868, 0.1706, 0.8793], ["O", 0.9122, 0.1931, 0.6196], ["O", 0.8155, 0.9963, 0.9393], ["Al", 0.5249, 0.1961, 0.8161], ["Al", 0.5619, 0.9416, 0.6596], ["O", 0.6921, 0.0132, 0.6409], ["O", 0.5782, 0.5515, 0.8091], ["Al", 0.7065, 0.5608, 0.8418], ["O", 0.5074, 0.348, 0.9533], ["Al", 0.6538, 0.1126, 0.5227], ["O", 0.9648, 0.4157, 0.8983], ["O", 0.5847, 0.7751, 0.5431], ["O", 0.493, 0.8376, 0.6303], ["O", 0.8161, 0.3819, 0.6642], ["O", 0.6719, 0.8328, 0.6778], ["O", 0.1766, 0.4913, 0.7589], ["Al", 0.2724, 0.453, 0.8942], ["O", 0.1178, 0.6538, 0.9908], ["O", 0.1844, 0.6306, 0.5514], ["Al", 0.3223, 0.1719, 0.7699], ["O", 0.6899, 0.016, 0.7645], ["Al", 0.9816, 0.2104, 0.7569], ["Al", 0.3288, 0.9675, 0.5182], ["O", 0.4991, 0.0802, 0.6379], ["Al", 0.897, 0.6549, 0.6538], ["Al", 0.9304, 0.9011, 0.9333], ["O", 0.0483, 0.6456, 0.902], ["Al", 0.6261, 0.4311, 0.9301], ["O", 0.213, 0.2739, 0.6603], ["O", 0.4897, 0.7193, 0.9459], ["O", 0.4675, 0.1443, 0.9396], ["O", 0.8951, 0.7982, 0.6674], ["O", 0.9281, 0.835, 0.8836], ["Al", 0.8395, 0.5365, 0.7199], ["O", 0.5333, 0.9019, 0.8068], ["O", 0.9115, 0.8438, 0.786], ["Al", 0.4217, 0.3883, 0.6009], ["Al", 0.3956, 0.0144, 0.9277], ["O", 0.8747, 0.3816, 0.4838], ["Er", 0.6612, 0.0527, 0.9081], ["O", 0.9261, 0.8241, 0.979], ["O", 0.6758, 0.196, 0.6954], ["O", 0.4996, 0.6504, 0.6811], ["O", 0.105, 0.9402, 0.8228], ["O", 0.0641, 0.1311, 0.4874], ["Er", 0.12, 0.8165, 0.8731], ["Al", 0.5232, 0.2926, 0.5266], ["O", 0.8476, 0.3586, 0.5757], ["O", 0.3099, 0.3105, 0.8949], ["O", 0.4521, 0.4644, 0.7386], ["O", 0.6531, 0.6409, 0.6099], ["Er", 0.6705, 0.4473, 0.6088], ["O", 0.665, 0.263, 0.5086], ["O", 0.2246, 0.5028, 0.943], ["O", 0.307, 0.8895, 0.8516], ["Al", 0.2067, 0.9592, 0.6348], ["Al", 0.7051, 0.297, 0.8474], ["Al", 0.1524, 0.1692, 0.6928], ["O", 0.7621, 0.3862, 0.9483], ["O", 0.4934, 0.9638, 0.711], ["O", 0.3791, 0.248, 0.5967], ["O", 0.4122, 0.5735, 0.5087], ["O", 0.6575, 0.1352, 0.9747], ["Al", 0.4501, 0.5915, 0.8357], ["Al", 0.0276, 0.5218, 0.873], ["O", 0.9758, 0.534, 0.8202], ["O", 0.0147, 0.7937, 0.5531], ["Al", 0.9341, 0.6891, 0.8035], ["O", 0.8077, 0.7361, 0.5328], ["O", 0.2538, 0.1179, 0.8152], ["Er", 0.1261, 0.4467, 0.5658], ["O", 0.2803, 0.899, 0.677], ["O", 0.2713, 0.1064, 0.5187], ["O", 0.783, 0.0962, 0.5491], ["O", 0.1308, 0.3848, 0.5034], ["Al", 0.7987, 0.2103, 0.5813], ["O", 0.0499, 0.0328, 0.5654], ["O", 0.7137, 0.7715, 0.9182], ["O", 0.7244, 0.9311, 0.8566], ["O", 0.2547, 0.7274, 0.9173], ["Al", 0.1297, 0.1345, 0.5356], ["O", 0.8526, 0.6418, 0.7596], ["Al", 0.9912, 0.0676, 0.6155], ["Al", 0.7873, 0.8024, 0.873], ["Al", 0.9052, 0.4156, 0.7998], ["O", 0.7994, 0.6801, 0.839], ["O", 0.4197, 0.9548, 0.5618], ["Al", 0.3329, 0.5943, 0.5525], ["O", 0.1394, 0.244, 0.5734], ["O", 0.9053, 0.6183, 0.6025], ["O", 0.6312, 0.5531, 0.9686], ["O", 0.9655, 0.5362, 0.5269], ["O", 0.3968, 0.919, 0.4729], ["O", 0.2739, 0.1166, 0.7208], ["Al", 0.7457, 0.0284, 0.8174], ["Al", 0.94, 0.9284, 0.5512], ["O", 0.0923, 0.7009, 0.8136], ["O", 0.8357, 0.2065, 0.7431], ["O", 0.7595, 0.6255, 0.6829], ["O", 0.6029, 0.3234, 0.8872], ["Al", 0.9312, 0.6689, 0.553], ["O", 0.7746, 0.4271, 0.8294], ["O", 0.3736, 0.9201, 0.9718], ["Al", 0.5812, 0.4411, 0.7682], ["O", 0.5338, 0.3966, 0.5654], ["Al", 0.5327, 0.9861, 0.7641], ["O", 0.4992, 0.9506, 0.8963], ["O", 0.4186, 0.3406, 0.4898], ["O", 0.8387, 0.9847, 0.701], ["Al", 0.321, 0.451, 0.7671], ["Al", 0.4561, 0.8738, 0.8506], ["O", 0.0711, 0.9513, 0.9249], ["Al", 0.8787, 0.3225, 0.9235], ["Al", 0.3908, 0.6825, 0.9069], ["Al", 0.8093, 0.9196, 0.6515], ["O", 0.2912, 0.5508, 0.6781], ["O", 0.9705, 0.568, 0.6897], ["O", 0.3084, 0.4711, 0.5839], ["Er", 0.8094, 0.8054, 0.729], ["O", 0.6775, 0.2485, 0.6094], ["O", 0.9092, 0.935, 0.4961], ["O", 0.2783, 0.0688, 0.6092], ["O", 0.6601, 0.1438, 0.8379], ["O", 0.6887, 0.4407, 0.7311], ["O", 0.8297, 0.2381, 0.8781], ["Al", 0.2461, 0.9657, 0.8106], ["O", 0.3308, 0.3124, 0.7822], ["O", 0.7191, 0.5286, 0.5442], ["Al", 0.9572, 0.1868, 0.8512], ["O", 0.4966, 0.431, 0.6461], ["O", 0.3214, 0.934, 0.7663], ["O", 0.0464, 0.4152, 0.6276], ["O", 0.4345, 0.1843, 0.8586], ["Al", 0.6306, 0.1505, 0.645], ["O", 0.5946, 0.3209, 0.8015], ["Al", 0.1637, 0.7771, 0.5595], ["Al", 0.4787, 0.8197, 0.5751], ["Al", 0.1236, 0.0881, 0.9242], ["Al", 0.7711, 0.3219, 0.7132], ["Al", 0.6313, 0.6937, 0.6604], ["Al", 0.6304, 0.662, 0.932], ["Al", 0.2408, 0.2159, 0.6119], ["Al", 0.4261, 0.0962, 0.5887], ["O", 0.8919, 0.412, 0.7455], ["Er", 0.1221, 0.4482, 0.6906], ["O", 0.8929, 0.0667, 0.8229], ["O", 0.3317, 0.5663, 0.8041], ["O", 0.2692, 0.075, 0.9073], ["O", 0.9503, 0.2373, 0.9576], ["Al", 0.4368, 0.5152, 0.6858], ["O", 0.1713, 0.4929, 0.8559], ["Al", 0.2744, 0.1796, 0.8656]]}, "structure_after_r2scan": {"lattice_angstrom": [[11.771, 0.0, 0.0], [0.0, 11.771, 0.0], [0.0, 0.0, 32.013]], "sites_fractional": [["Al", 0.9855, 0.0258, 0.4619], ["In", 0.2486, 0.2495, 0.4649], ["Al", 0.0125, 0.4383, 0.4748], ["In", 0.2695, 0.7879, 0.4545], ["Al", 0.5126, 0.9844, 0.4491], ["In", 0.7483, 0.2786, 0.4495], ["Al", 0.4407, 0.4814, 0.4686], ["In", 0.8011, 0.7919, 0.467], ["As", 0.1132, 0.3613, 0.4115], ["As", 0.3941, 0.1342, 0.4138], ["As", 0.1059, 0.8923, 0.4154], ["As", 0.3736, 0.6242, 0.4146], ["As", 0.5991, 0.4043, 0.4143], ["As", 0.8702, 0.1292, 0.411], ["As", 0.6285, 0.8459, 0.4129], ["As", 0.9108, 0.6292, 0.4231], ["Al", 0.9962, 0.245, 0.3661], ["In", 0.2544, 0.0087, 0.3692], ["Al", 0.0031, 0.753, 0.37], ["In", 0.2428, 0.496, 0.3673], ["Al", 0.504, 0.259, 0.3683], ["In", 0.7421, 0.9918, 0.3672], ["Al", 0.4982, 0.7402, 0.3673], ["In", 0.7601, 0.5175, 0.3723], ["As", 0.1142, 0.125, 0.3217], ["As", 0.3858, 0.375, 0.3217], ["As", 0.1142, 0.625, 0.3217], ["As", 0.3858, 0.875, 0.3217], ["As", 0.6142, 0.125, 0.3217], ["As", 0.8858, 0.375, 0.3217], ["As", 0.6142, 0.625, 0.3217], ["As", 0.8858, 0.875, 0.3217], ["Al", 0.0, 0.0, 0.2758], ["In", 0.25, 0.25, 0.2758], ["Al", 0.0, 0.5, 0.2758], ["In", 0.25, 0.75, 0.2758], ["Al", 0.5, 0.0, 0.2758], ["In", 0.75, 0.25, 0.2758], ["Al", 0.5, 0.5, 0.2758], ["In", 0.75, 0.75, 0.2758], ["As", 0.1142, 0.375, 0.2298], ["As", 0.3858, 0.125, 0.2298], ["As", 0.1142, 0.875, 0.2298], ["As", 0.3858, 0.625, 0.2298], ["As", 0.6142, 0.375, 0.2298], ["As", 0.8858, 0.125, 0.2298], ["As", 0.6142, 0.875, 0.2298], ["As", 0.8858, 0.625, 0.2298], ["Al", 0.0, 0.25, 0.1838], ["In", 0.25, 0.0, 0.1838], ["Al", 0.0, 0.75, 0.1838], ["In", 0.25, 0.5, 0.1838], ["Al", 0.5, 0.25, 0.1838], ["In", 0.75, 0.0, 0.1838], ["Al", 0.5, 0.75, 0.1838], ["In", 0.75, 0.5, 0.1838], ["As", 0.1142, 0.125, 0.1379], ["As", 0.3858, 0.375, 0.1379], ["As", 0.1142, 0.625, 0.1379], ["As", 0.3858, 0.875, 0.1379], ["As", 0.6142, 0.125, 0.1379], ["As", 0.8858, 0.375, 0.1379], ["As", 0.6142, 0.625, 0.1379], ["As", 0.8858, 0.875, 0.1379], ["Al", 0.0022, 0.9975, 0.0947], ["In", 0.2551, 0.2488, 0.0912], ["Al", 0.0007, 0.4946, 0.0927], ["In", 0.2584, 0.7427, 0.0931], ["Al", 0.5025, 0.0006, 0.0894], ["In", 0.7518, 0.2484, 0.0922], ["Al", 0.5052, 0.497, 0.0895], ["In", 0.7444, 0.7507, 0.0893], ["As", 0.1074, 0.3632, 0.0442], ["As", 0.4021, 0.1381, 0.0431], ["As", 0.1166, 0.8715, 0.0522], ["As", 0.3949, 0.6363, 0.0399], ["As", 0.606, 0.3542, 0.0454], ["As", 0.8977, 0.1219, 0.0484], ["As", 0.6112, 0.8769, 0.0375], ["As", 0.8841, 0.6148, 0.0474], ["Al", 0.0287, 0.2082, 0.9972], ["In", 0.2475, 0.0079, 0.0128], ["Al", 0.0073, 0.7426, 0.0075], ["In", 0.2319, 0.5139, 0.0089], ["Al", 0.5339, 0.2179, 0.9818], ["In", 0.7616, 0.0136, 0.9998], ["Al", 0.4557, 0.8017, 0.989], ["In", 0.7515, 0.4777, 0.0062], ["O", 0.1398, 0.1221, 0.977], ["O", 0.1896, 0.8254, 0.6087], ["Al", 0.1506, 0.6362, 0.9367], ["Al", 0.9175, 0.344, 0.6265], ["O", 0.0322, 0.0738, 0.7534], ["Al", 0.4584, 0.2692, 0.9035], ["Al", 0.6803, 0.6678, 0.555], ["O", 0.6229, 0.0345, 0.4781], ["Al", 0.756, 0.0902, 0.7208], ["Al", 0.8349, 0.4451, 0.5295], ["O", 0.2301, 0.8478, 0.5184], ["Al", 0.1622, 0.5713, 0.8042], ["O", 0.4663, 0.1221, 0.772], ["O", 0.971, 0.281, 0.8054], ["Er", 0.3374, 0.729, 0.6483], ["O", 0.4604, 0.7246, 0.8584], ["O", 0.0943, 0.0549, 0.6541], ["O", 0.3912, 0.5387, 0.8832], ["O", 0.8894, 0.9492, 0.6051], ["O", 0.6363, 0.5505, 0.8897], ["O", 0.3774, 0.7022, 0.5829], ["O", 0.0644, 0.2723, 0.716], ["O", 0.5152, 0.1482, 0.5457], ["Al", 0.9862, 0.9735, 0.7899], ["Al", 0.3373, 0.9751, 0.7149], ["O", 0.0887, 0.1711, 0.8759], ["O", 0.9087, 0.1903, 0.6188], ["O", 0.81, 0.994, 0.9362], ["Al", 0.5232, 0.1946, 0.8147], ["Al", 0.5589, 0.9393, 0.6581], ["O", 0.6891, 0.0137, 0.641], ["O", 0.5742, 0.5506, 0.8071], ["Al", 0.702, 0.5594, 0.8403], ["O", 0.5049, 0.3467, 0.9513], ["Al", 0.6489, 0.113, 0.521], ["O", 0.9599, 0.4175, 0.8967], ["O", 0.5828, 0.7701, 0.5425], ["O", 0.4899, 0.8352, 0.6288], ["O", 0.8114, 0.3799, 0.6625], ["O", 0.6717, 0.8293, 0.6747], ["O", 0.1721, 0.4932, 0.7559], ["Al", 0.2684, 0.4526, 0.8921], ["O", 0.1161, 0.6545, 0.9887], ["O", 0.1802, 0.6257, 0.5505], ["Al", 0.3201, 0.1715, 0.768], ["O", 0.6869, 0.0168, 0.7632], ["Al", 0.9789, 0.2117, 0.7546], ["Al", 0.3254, 0.965, 0.5171], ["O", 0.4952, 0.0761, 0.6358], ["Al", 0.8969, 0.6519, 0.6526], ["Al", 0.9272, 0.9013, 0.9302], ["O", 0.0461, 0.6471, 0.8995], ["Al", 0.6247, 0.4283, 0.929], ["O", 0.2099, 0.2706, 0.659], ["O", 0.4858, 0.7167, 0.9439], ["O", 0.463, 0.1438, 0.9373], ["O", 0.8946, 0.7955, 0.6663], ["O", 0.9246, 0.8332, 0.8806], ["Al", 0.8395, 0.5352, 0.7186], ["O", 0.5286, 0.903, 0.8053], ["O", 0.9082, 0.8449, 0.7826], ["Al", 0.4181, 0.3849, 0.5998], ["Al", 0.3919, 0.0136, 0.9261], ["O", 0.8733, 0.3777, 0.4827], ["Er", 0.6565, 0.0495, 0.9061], ["O", 0.9276, 0.8234, 0.9755], ["O", 0.6705, 0.1952, 0.6944], ["O", 0.4976, 0.6487, 0.6787], ["O", 0.1015, 0.9379, 0.82], ["O", 0.0622, 0.1315, 0.4866], ["Er", 0.1151, 0.8172, 0.8708], ["Al", 0.517, 0.2911, 0.5247], ["O", 0.8432, 0.3546, 0.5749], ["O", 0.3066, 0.3104, 0.8923], ["O", 0.4482, 0.465, 0.7367], ["O", 0.6515, 0.6336, 0.6087], ["Er", 0.6653, 0.4417, 0.6062], ["O", 0.659, 0.2628, 0.5068], ["O", 0.2211, 0.504, 0.9406], ["O", 0.3026, 0.8887, 0.8501], ["Al", 0.2044, 0.9557, 0.6337], ["Al", 0.703, 0.2959, 0.8461], ["Al", 0.1485, 0.167, 0.692], ["O", 0.7611, 0.3822, 0.9472], ["O", 0.4919, 0.9615, 0.7097], ["O", 0.3756, 0.2448, 0.5955], ["O", 0.4066, 0.5728, 0.5078], ["O", 0.6538, 0.1332, 0.9709], ["Al", 0.4456, 0.5919, 0.8333], ["Al", 0.0244, 0.5225, 0.8715], ["O", 0.9734, 0.5338, 0.8183], ["O", 0.0128, 0.79, 0.5515], ["Al", 0.9308, 0.6906, 0.8017], ["O", 0.8057, 0.7292, 0.5312], ["O", 0.2523, 0.1161, 0.8131], ["Er", 0.1243, 0.442, 0.5649], ["O", 0.2808, 0.8961, 0.6752], ["O", 0.2677, 0.1031, 0.5183], ["O", 0.7765, 0.0958, 0.548], ["O", 0.1303, 0.3816, 0.5023], ["Al", 0.7935, 0.2069, 0.5813], ["O", 0.0456, 0.0301, 0.5647], ["O", 0.7098, 0.7682, 0.9158], ["O", 0.7218, 0.9308, 0.8549], ["O", 0.2507, 0.7289, 0.9142], ["Al", 0.1268, 0.131, 0.5352], ["O", 0.8538, 0.6433, 0.757], ["Al", 0.9864, 0.0639, 0.6149], ["Al", 0.7831, 0.8011, 0.871], ["Al", 0.9022, 0.415, 0.7986], ["O", 0.7944, 0.6795, 0.8364], ["O", 0.4178, 0.9511, 0.5602], ["Al", 0.3287, 0.5904, 0.5521], ["O", 0.1365, 0.2427, 0.5721], ["O", 0.904, 0.6164, 0.6012], ["O", 0.6308, 0.5508, 0.9669], ["O", 0.9647, 0.53, 0.526], ["O", 0.393, 0.9189, 0.4713], ["O", 0.272, 0.1146, 0.719], ["Al", 0.744, 0.0278, 0.8159], ["Al", 0.9383, 0.9239, 0.5506], ["O", 0.0881, 0.702, 0.8118], ["O", 0.8343, 0.2049, 0.7398], ["O", 0.7595, 0.6241, 0.6818], ["O", 0.6005, 0.3224, 0.8853], ["Al", 0.9305, 0.6644, 0.5516], ["O", 0.7709, 0.4265, 0.8275], ["O", 0.3718, 0.9191, 0.9701], ["Al", 0.5769, 0.4399, 0.7664], ["O", 0.5289, 0.3946, 0.5638], ["Al", 0.5311, 0.9862, 0.7626], ["O", 0.4964, 0.9501, 0.8946], ["O", 0.4134, 0.3409, 0.4879], ["O", 0.8359, 0.9815, 0.7001], ["Al", 0.3162, 0.4528, 0.7647], ["Al", 0.4519, 0.8736, 0.8491], ["O", 0.0664, 0.9533, 0.9203], ["Al", 0.8776, 0.3203, 0.9217], ["Al", 0.3867, 0.682, 0.9048], ["Al", 0.8051, 0.9161, 0.6507], ["O", 0.2887, 0.5494, 0.6752], ["O", 0.9705, 0.563, 0.6877], ["O", 0.3038, 0.4655, 0.5822], ["Er", 0.8094, 0.8032, 0.7264], ["O", 0.6714, 0.2467, 0.6084], ["O", 0.9066, 0.9333, 0.4957], ["O", 0.2741, 0.0654, 0.6073], ["O", 0.6583, 0.1429, 0.8365], ["O", 0.684, 0.4397, 0.7293], ["O", 0.8294, 0.2383, 0.8755], ["Al", 0.2428, 0.9643, 0.8088], ["O", 0.3235, 0.313, 0.7785], ["O", 0.7159, 0.5225, 0.543], ["Al", 0.9563, 0.1863, 0.8489], ["O", 0.4953, 0.4295, 0.6442], ["O", 0.3167, 0.9309, 0.7645], ["O", 0.0444, 0.4129, 0.6258], ["O", 0.431, 0.1842, 0.8564], ["Al", 0.624, 0.1496, 0.6444], ["O", 0.5913, 0.3194, 0.7995], ["Al", 0.1615, 0.7729, 0.5586], ["Al", 0.4757, 0.8158, 0.574], ["Al", 0.1204, 0.0895, 0.9223], ["Al", 0.7664, 0.3213, 0.7117], ["Al", 0.6311, 0.6886, 0.6589], ["Al", 0.6266, 0.6593, 0.9304], ["Al", 0.2373, 0.2126, 0.6108], ["Al", 0.4218, 0.0929, 0.5868], ["O", 0.887, 0.4106, 0.7445], ["Er", 0.1208, 0.4461, 0.6884], ["O", 0.891, 0.0672, 0.82], ["O", 0.3268, 0.5675, 0.8017], ["O", 0.2661, 0.0747, 0.9055], ["O", 0.9562, 0.2307, 0.9524], ["Al", 0.4344, 0.5142, 0.6838], ["O", 0.167, 0.4921, 0.8536], ["Al", 0.2689, 0.1787, 0.8638]]}, "definitions": "The barrier for holes is the channel's valence edge less the insulator's, and that for electrons is the insulator's conduction edge less the channel's. By our own rule, the glass's valence edge passes over one filled level for every 20 anions, which in oxides usually puts it 0.2 to 0.7 eV under the highest, and with nitrogen can put it further. Its conduction edge passes over up to as many empty levels that are spread over fewer than ten atoms.", "run_times": ["r²SCAN and HSE06 on the channel's crystal in our DFT code (8 atoms): 322 s on 16 vCPUs (Intel Xeon).", "melt, quench and vibrations of the glass with PET-MAD, 6 runs (120 atoms): 1,157 to 2,822 s each on 4 vCPUs (AMD EPYC, Intel Xeon).", "r²SCAN relaxation of the glass in our DFT code, 6 runs (120 atoms): 134 to 721 s each on 16 vCPUs (AMD EPYC, Intel Xeon).", "levels of the glass in our DFT code, once with HSE06 and twice with dielectric-dependent PBE0, 6 runs (120 atoms): 161 to 387 s each on 16 vCPUs (AMD EPYC, Intel Xeon).", "melt and quench of the insulator on the channel with PET-MAD, 10 runs (265 atoms): 806 to 1,830 s each on 16 vCPUs (AMD EPYC, Intel Xeon).", "r²SCAN relaxation of the stack in our DFT code, 10 runs (265 atoms): 168 to 644 s each on 16 vCPUs (AMD EPYC, Intel Xeon)."]}